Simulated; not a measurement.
{"formula": "RbKMgH4", "space_group": "Cmcm", "property": "orbital make-up of the electronic states", "method": {"name": "r²SCAN, with Löwdin's projections of the states", "program": "our DFT code", "known_error": "In our tests on 61 crystals, our DFT code and VASP agreed within 0.05 eV on a centre and 1 point on a share nine times in ten, but another choice of orbitals often changes a share by 10 to 60% of itself, and typically moves a centre by 0.1 eV, or by 0.3 for an early metal's d and 0.7 for a metal's p."}, "notes": ["Our DFT code projects the states on free atoms' orbitals, made orthogonal by Löwdin's method, and our own script averages over energy, so counts and shares are approximate.", "A shell's centre is the mean energy of the middle 80% of its filled states, over all its element's atoms, and its marks are the means around their 10% and 90% points. Its count includes its share of the bonds, so a formally empty shell has one too.", "Energies are from the valence-band top, and states are counted down to −12 eV, or −17 for Rb 4p and K 3p. A shell may have gaps between its marks, so its centre is a mean and needn't be a level. Weight in a distant band can pull a mark far out, and the centre too.", "The shares of the highest filled and the lowest empty state are means over any states that are degenerate with them. Those within 0.3 eV can differ, since a flatter band nearby can outweigh that state.", "These states are calculated without spin–orbit coupling, which would split Rb 4p.", "The remaining notes are on the crystal's structure and ground state.", "The gap in r²SCAN is typically 20 to 30% too narrow, by our tests."], "caution": "Some of these results are doubtful; see the notes after them.", "structure": {"cell": {"a": 5.771, "b": 13.868, "c": 5.768}, "sites": [["Rb", "4c", 0, 0.1015, 0.25], ["K", "4c", 0, 0.3893, 0.25], ["Mg", "4c", 0, 0.7496, 0.25], ["H", "4c", 0, 0.6044, 0.25], ["H", "4c", 0, 0.8917, 0.25], ["H", "8d", 0.25, 0.25, 0]], "relaxed_in": "r²SCAN", "starting_structure": "a calculated one from the Alexandria database"}, "values": {"filled_shells": {"Rb 4p": {"electrons_per_atom": 6.0, "centre_eV": -10.07, "lower_mark_eV": -10.2, "upper_mark_eV": -9.9}, "K 3p": {"electrons_per_atom": 6.0, "centre_eV": -12.98, "lower_mark_eV": -13.0, "upper_mark_eV": -12.9}, "H 1s": {"electrons_per_atom": 1.6, "centre_eV": -1.2, "lower_mark_eV": -3.1, "upper_mark_eV": -0.2}}, "shares_within_0.3_eV_of_the_valence_band_top_percent": {"H 1s": 93, "the rest": 7}, "shares_within_0.3_eV_of_the_conduction_band_bottom_percent": {"H 1s": 3, "the rest": 97}, "shares_of_the_highest_filled_state_percent": {"H 1s": 95, "the rest": 5}, "shares_of_the_lowest_empty_state_percent": {"H 1s": 1, "the rest": 99}}, "ground_state": {"method": "r²SCAN", "program": "our DFT code", "energy_above_hull_meV_per_atom": 3, "magnetic_order": "none"}, "notes_on_the_results": {"notes": ["The highest energy at which Rb 4p holds most of the states is −9.93 eV, and the next band begins 5.50 eV above that. The highest energy at which K 3p holds most of the states is −12.93 eV, and the next band begins 2.65 eV above that.", "The rest of the states lies in shells that aren't named, such as most elements' outer s, or in no orbital, as between the atoms. At the conduction-band bottom it is so large that the named shells are a poor description. Most metals' empty p shells aren't projected on, so their neighbours' counts and shares take in part of that weight."]}, "run_times": {"this_property": ["Our DFT code, r²SCAN single point with density of states (14 atoms, 5×5×5 k-mesh, 1,210-point k-mesh for the density of states): 19 s on 16 vCPUs (Intel Xeon)."]}}